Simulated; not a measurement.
{"defect": "a dangling bond on Si, backed by three C", "passivant": "Cl", "place": "0.9 Å into the 4H-SiC from interface 1, the Si face, (0001), of 4H-SiC under Al₂O₃", "stack": "Al₂O₃ on 4H-SiC(0001)", "series": ["one dangling bond's passivants (at H158, a dangling bond on Si, backed by three C) in a stack of Al₂O₃ on 4H-SiC(0001), by the passivant", "Cl on the dangling bonds in a stack of Al₂O₃ on 4H-SiC(0001)"], "model": "The clean cell has 285 atoms and is 11.1 × 11.1 Å in the plane. It repeats 12 Å of 4H-SiC and 12 Å of amorphous Al₂O₃, with no vacuum. The cell is a periodic stack of 12 Å of 4H-SiC(0001), at its own r²SCAN lattice in the plane, and 12 Å of amorphous Al₂O₃, of about 3.1 g/cm³. The channel's two faces have 13 Si–O, 7 C–Al, 6 C–O, 2 C–H and 2 Si–H bonds. The film has just enough oxygen to close every shell. The learned potentials NEP89 and PET-MAD melted the film and cooled it over about 90 ps, with restraints that kept the faces' chosen bonds, the layers and a small dipole, and kept it from crystallising. It was chosen from several such quenches for a clean gap and a weak field in the channel, in r²SCAN. r²SCAN made and undid 12 defects in it, to let it settle, and relaxed its atoms and its period. A real interface has many local structures, and this is only one model. The disorder of so small a cell leaves a built-in field of about 0.9 V/nm in the film, in HSE06, which shifts its levels with depth.", "method": "Plane-wave PAW DFT in our DFT code, with waves that fade out about a cutoff of 510 eV and end at 561, the one k-point (¼, ¼, ¼) and 0.01 eV of Gaussian smearing. The meta-GGA r²SCAN and the screened hybrid HSE06 each relaxed all the atoms, at a fixed lattice. The learned potential PET-MAD, which knows no charge, relaxed 10 starts of the bare defect and 42 with the passivant, and proposed their forms. Rough neutral single points, and then the relaxed states' orbitals, suggested which charges could be stable with the Fermi level between about -1.6 and 3.8 eV on HSE06's scale below. No charge past ±4 was tried, nor past ±2 in a cell that differs from the clean one only by an O atom or an added H. r²SCAN relaxed the likeliest forms, and any that were built by rule, with the charge +1, 0 or −1 when bare and +2, +1 or 0 with the passivant. In each charge that the passivated one held, it also relaxed any new form among the lowest two that another learned potential found from those forms and 32 or more distortions. For the passivated defect that search had two rounds, whose starts and forms are counted together, repeats included. The second had more and other distortions, and handed up to twice as many forms to r²SCAN. HSE06 relaxed the lowest of them, and further starts. Each charge's lowest state was then solved again with a free spin and a search for lower electronic states. A charge counts only if it stays at the defect, and its periodic images are removed by this study's own solution of Komsa and Pasquarello's model for layered dielectrics. The single points are only of the charges that HSE06 holds. So small a cell can't show a shallow level. A layer's band edges are calculated apart, in the same functional on a k-mesh, and lined up by the potential at its inner atoms. They are the bulk material's, and lack a thin layer's confinement, though a monolayer's are those of the lone sheet. A crystal's have r²SCAN's shift from spin–orbit coupling, which nothing else has, and a glass's lie in the tails of its bands. No energy has vibrations or temperature.", "known_errors": "Against 10 measured activation energies of H₂'s reaction with dangling bonds and of the H's loss, with zero-point terms, HSE06 was 0.35 eV off on average (16% of their size). That missed our marks, but beat predicting no change between like cases. The others' mean misses were: HISS 0.36 eV (17%), r²SCAN 0.39 eV (18%). At the Si and Ge of a channel, its barriers counted from H₂ in the gas were on average 0.33 eV too low (21%), and its energies to free an H atom 0.48 eV too high (18%). Some of the measured barriers count from H₂ dissolved in the oxide, which could move that first error by 0.1 eV (6%) either way. Those are all in Si, SiGe, SiC or SiO₂, and no other material's, passivant's or step's energy was checked. r²SCAN's anharmonic X–H stretches were on average 2.6% from 12 measured ones, some of them on free surfaces. That failed our check, as it did no better between like cases than predicting no change. Against 10 measured levels of dangling bonds at Si and SiC under SiO₂, HSE06 was 0.58 eV off on average (28% of the gap). That failed our check, as it did no better between like cases than predicting no change. On Si its +1/0 levels were on average 0.31 eV too low (28%), and its 0/−1 levels 0.13 eV too high (12%). On SiC those of a C adatom over a second-layer C, which may not be the measured centre, were 2.01 eV too high (62%). On the hollow site, which was tried afterwards, its +1/0 level was 0.43 eV too low (13%), and its 0/−1 level 0.92 eV too high (28%). Against 46 measured levels of main-group defects in bulk crystals, placed in the middle of such stacks' channels, HSE06 gave a value for 43, and was 0.13 eV off on average (7% of the gap). That missed our marks, but beat predicting no change between like cases. Against 24 measured levels of transition metals placed likewise, HSE06 was 0.18 eV off on average (13% of the gap). That passed our check. Against 9 measured levels in insulators, which are less surely assigned, HSE06 gave a value for 7, and was 0.54 eV off on average (8% of the insulator's calculated gap), mostly too low. That missed our marks, but beat predicting no change between like cases. Against 36 measured valence offsets at insulators, HSE06 was 0.73 eV off on average (36% of their size), mostly too low. That missed our marks, but beat predicting no change between like cases. HSE06's isotropic hyperfine couplings were a median of 22% from 9 measured ones. That missed our marks, but beat predicting no change between like cases. This stack's HSE06 barrier for holes from 4H-SiC into amorphous Al₂O₃, at its (0001) face, is 0.25 eV (14%) under one laboratory's measurement. This stack's HSE06 barrier for electrons from 4H-SiC into amorphous Al₂O₃, at its (0001) face, is 0.89 eV (57%) under one laboratory's measurement. A 4×4 k-mesh moved r²SCAN's formation energies of seven defects by up to 0.03 eV (about 1%) in a stack on Si that is 12 Å wide, and a Si vacancy's by 0.18 eV (about 5%) in one of 11 Å. The search for forms had one round unless the method says two, and it can miss a lower one, above all in a glass. After one round, a harder search put some charge over 0.1 eV lower in r²SCAN in 18 of 70 random defects, by 0.55 eV on average (19% of those formation energies) and up to 1.3. After two, a third round did so in 8 of 50 others, by 0.47 eV on average (23% of those formation energies) and up to 1.0. A state with fewer than two unpaired electrons had our DFT code's light search for lower electronic states, and its standard one lowered none of 180 such states. In 139 defects, VASP's r²SCAN levels on the same structures differed by 0.02 eV on average (0.8% of the first layer's HSE06 gap). In 73 cases drawn at random, a wider search from another seed found a passivated form over 0.1 eV lower in r²SCAN for 21, by up to 3.44 eV (74% of its binding energy). In 69 cases, VASP's r²SCAN binding energy on the same structures differed by 0.03 eV on average (0.5%).", "notes": ["The stack was built round an H atom at this site, so a larger passivant may have less room than one that was there as the insulator grew.", "In each charge the search preferred forms in which the passivant stays as a cap on that atom. One with other bonds can be lower.", "In HSE06 the passivant isn't only a cap, as it also bonds to other atoms: in charge 0, Al274. Such a charge's energies aren't those of one bond.", "With the passivant: Other charges were tried only in r²SCAN, which gave none that HSE06 took up. This cell can't show a shallow level.", "With the passivant: The defect may have further levels in its own layer's wider gap, since a charge whose orbital lies in the bands of 4H-SiC can't be kept on it here."], "conventions": "Edges, levels and orbitals count from each functional's own valence edge of 4H-SiC, where that layer comes nearest to the bare defect. A built-in field makes that edge vary with depth, which moves any energy that changes the charge. A binding energy is what it takes to remove the passivant, and a reaction energy is negative where passivation gives energy off. An energy at an edge or at mid-gap has the Fermi level there in 4H-SiC, and each defect in its lowest held charge. Atoms keep their numbers in the clean stack, added ones follow those, and z runs across the layers. Each near atom is at its periodic image nearest the defect, so a bond may cross the cell's edge. An IAO charge is an atom's charge in our DFT code's intrinsic atomic orbitals.", "band_edges_eV": {"HSE06": {"4H-SiC": {"valence": 0.0, "conduction": 3.13}, "amorphous Al₂O₃": {"valence": -1.6, "conduction": 3.84}}, "HISS": {"4H-SiC": {"valence": 0.0, "conduction": 3.67}, "amorphous Al₂O₃": {"valence": -1.91, "conduction": 4.59}}, "TASK": {"4H-SiC": {"valence": 0.0, "conduction": 2.96}, "amorphous Al₂O₃": {"valence": -1.37, "conduction": 4.75}}, "r²SCAN": {"4H-SiC": {"valence": 0.0, "conduction": 2.6}, "amorphous Al₂O₃": {"valence": -1.2, "conduction": 3.17}}, "G₀W₀ from HSE06, in the bulk crystal, on HSE06's scale, with no like correction to the defect's levels": {"known_error": "G₀W₀'s edges aren't shown to be better than the hybrids'. It has no vertex terms or vibrations, its gap of Si is 1.41 eV, or 26% over the 1.12 measured at room temperature, and a start from r²SCAN made seven crystals' gaps 6 to 15% narrower.", "4H-SiC": {"valence": -0.68, "conduction": 3.01}}}, "binding_energy_eV": {"against a free Cl atom": {"with both in charge 0": {"HSE06": 4.24, "HISS": 4.34, "r²SCAN": 4.41}, "at the valence edge": {"HSE06": 2.59, "HISS": 2.37, "r²SCAN": 3.29}, "at mid-gap": {"HSE06": 4.16, "HISS": 4.21, "r²SCAN": 4.41}, "at the conduction edge": {"HSE06": 3.65, "HISS": 3.71, "r²SCAN": 3.95}}}, "reaction_energy_at_mid-gap_eV": {"exchanging atoms with Cl₂ molecules": {"HSE06": -2.85, "HISS": -3.0, "r²SCAN": -3.12}, "from HCl, giving off 1/2 H₂": {"HSE06": -1.87, "HISS": -1.98, "r²SCAN": -2.15}}, "effect on the gap of 4H-SiC": {"bare, it has a deep level in the gap; with the passivant, it is neutral across the gap": ["HSE06", "HISS", "r²SCAN"]}, "lowest_held_charges_as_the_Fermi_level_rises_through_that_gap": {"bare": {"HSE06": ["+1", "0", "−1"], "HISS": ["+1", "0", "−1"], "TASK": ["+1", "0", "−1"], "r²SCAN": ["+1", "0", "−1"]}, "passivated": {"HSE06": ["0"], "HISS": ["0"], "r²SCAN": ["0"]}}, "charge_transition_levels_eV": {"bare": {"+1/0": {"HSE06": 1.65, "HISS": 1.97, "TASK": 1.27, "r²SCAN": 1.13}, "0/−1": {"HSE06": 2.55, "HISS": 3.04, "TASK": 2.25, "r²SCAN": 2.14}}, "passivated": "No deep level was found."}, "agreement_of_the_functionals": {"spread_of_the_binding_energy_at_mid-gap": "0.25 eV, or 6% of HSE06's binding energy", "all_give_the_reaction_with_the_elements_one_sign": true, "all_give_one_effect_on_the_gap": true}, "bare_at_mid-gap_in_HSE06": [{"charge": "+1", "net_spin_moment_mu_B": 0, "atoms": [{"atom": "Si143", "bonds_angstrom": {"C131": 1.793, "C127": 1.81, "C126": 1.812}, "bond_angles_degrees": [118.0, 119.1, 120.5], "iao_charge": 1.22, "iao_charge_in_the_clean_stack": 0.94}], "largest_move_of_a_host_atom_angstrom": {"within 5 Å": 0.44, "beyond": 0.04}, "localised_orbitals": [{"eV": 2.65, "spin": "both", "filling": 0.0, "share_on_the_near_atoms": 0.69, "largest_shares": {"Si143": 0.38}}], "included_correction_for_periodic_images_eV": 0.11}], "passivated_in_HSE06": [{"charge": "0", "net_spin_moment_mu_B": 0, "atoms": [{"atom": "Cl286", "bonds_angstrom": {"Si143": 2.082, "Al274": 2.601}, "bond_angles_degrees": [110.4], "iao_charge": -0.14}, {"atom": "Si143", "bonds_angstrom": {"C131": 1.848, "C127": 1.865, "C126": 1.868, "Cl286": 2.082}, "bond_angles_degrees": [104.7, 106.8, 107.1, 111.4, 112.6, 113.6], "iao_charge": 1.09, "iao_charge_in_the_clean_stack": 0.94}], "new_bonds_angstrom": {"Si143–Cl286": 2.08, "Al274–Cl286": 2.6}, "largest_move_of_a_host_atom_angstrom": {"within 5 Å": 0.13, "beyond": 0.05}, "included_correction_for_periodic_images_eV": 0.0, "near_atoms_angstrom": {"Si143": [-0.04, -0.01, -1.04], "Cl286": [0.04, 0.01, 1.04], "C131": [1.66, 0.48, -1.57], "C126": [-0.49, -1.75, -1.55], "C127": [-1.36, 1.21, -1.55], "O162": [2.15, 2.09, 0.68], "Al274": [-2.21, -0.83, 2.04], "O153": [-2.05, -2.26, 0.74], "Si147": [2.07, 2.2, -0.92], "Si146": [2.98, -0.69, -0.86], "Si144": [-0.93, 2.94, -0.94], "Si142": [0.81, -2.98, -0.96], "Si138": [-2.19, -2.24, -0.94], "O199": [-2.02, 0.84, 2.87], "O257": [-0.93, -1.95, 2.89], "Si116": [1.65, 0.48, -3.46], "Si112": [-1.35, 1.22, -3.45], "Si111": [-0.49, -1.74, -3.46], "C98": [-0.07, -0.01, -4.08]}}], "charges_tried_and_not_held_with_the_passivant": {"r²SCAN": {"+2": "a hole lay in the stack's own filled states, wholly or in part", "+1": "a hole lay in the stack's own filled states, wholly or in part"}}, "run_times": ["r²SCAN relaxation in our DFT code, 6 runs (284 to 285 atoms): 49 to 170 s each on 16 vCPUs (AMD EPYC, Intel Xeon).", "search of the defect's forms with the learned potential PET-MAD, 3 runs (284 to 285 atoms): 223 to 402 s each on 16 vCPUs (AMD EPYC, Intel Xeon).", "r²SCAN single point with a search for lower states in our DFT code, 4 runs (284 to 285 atoms): 80 to 151 s each on 16 vCPUs (AMD EPYC).", "r²SCAN rough single points on the proposed forms in our DFT code, 3 runs (284 to 285 atoms): 70 to 93 s each on 16 vCPUs (AMD EPYC, Intel Xeon, Intel Xeon 6975P-C).", "HSE06 relaxation in our DFT code, 4 runs (284 to 285 atoms): 221 to 561 s each on 16 vCPUs (AMD EPYC).", "HSE06 single point with a search for lower states in our DFT code, 3 runs (284 to 285 atoms): 28 to 33 s each on one H200.", "HSE06 single point with a search for lower states in our DFT code, 2 runs (284 to 285 atoms): 29 to 32 s each on one H100.", "HISS single point with a search for lower states in our DFT code, 2 runs (284 to 285 atoms): 46 to 75 s each on one H200.", "HISS single point with a search for lower states in our DFT code, 3 runs (284 to 285 atoms): 48 to 55 s each on one H100.", "TASK single point with a search for lower states in our DFT code, 4 runs (284 to 285 atoms): 85 to 197 s each on 16 vCPUs (AMD EPYC).", "r²SCAN relaxation in our DFT code, 4 runs (285 atoms): 10 to 19 s each on one H100.", "relaxations with a learned potential, and not DFT, 2 runs (285 atoms): 4 to 13 s each on one shared H100.", "r²SCAN single point with a search for lower states in our DFT code (285 atoms): 11 s on one H100.", "HSE06 relaxation in our DFT code (285 atoms): 15 s on one H100."]}